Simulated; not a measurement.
{"material": "amorphous Sb₆₀Te₄₀", "family": "selector and phase-change alloys", "design": {"base": "Sb", "second": "Te", "second_percent": 40, "third": null, "third_percent": 0, "fourth": null, "fourth_percent": 0}, "nominal_atomic_percent": {"Sb": 60.0, "Te": 40.0}, "method": "One cell of this glass, which learned potentials quenched from the melt and DFT then relaxed. One cell's values scatter about the glass's. The melts were cooled under a load, which was chosen to bring six trial glasses near their measured densities. So fast a quench leaves more disorder than a real glass has, and the composition may really crystallise or unmix. VASP then calculated the cells in r²SCAN+rVV10 at one k-point, without spin. A cell counts as relaxed if no force is over 0.15 eV/Å. A learned potential proposes how the ions follow a strain or a field, and directions in which it slides are pinned. That can leave one cell's modulus a fifth too high. The moduli are Voigt's averages, an upper bound. Neighbours are counted within 0.4 Å of the sum of their covalent radii but not across four-membered rings, and their means are over the atoms. The mean bond length averages each kind of bond's median. The formation energy is from the elements' crystals and molecules, whose runs had their own cutoff and k-meshes, with no correction. The electrons' responses are plain r²SCAN's. The spectrum is of independent electrons on a finer mesh, with the empty bands raised by HSE06's shift. Tauc's line is fitted where α is 100,000 to 400,000 per cm. The index is at 1550 nm, from that spectrum alone. The index leaves out the defects' absorption, below the Tauc gap or under 0.25 eV in r²SCAN. A nearly gapless cell's index can be a fifth from the others'.", "check_against_measurements": {"summary": "Against measurements on chalcogenide films and glasses, this method's mean error, and its root-mean-square error in a change, were: density 3% low and 4% (32 cases, and 1 with no value); Young's modulus 14% low and 20% (32 cases); index 7% high and 11% (18 cases); dielectric constant κ 4% high and 24% (8 cases, and 2 with no value); Tauc gap 22% low and 29% (27 cases). Over amorphous materials of all sorts, they were 1% high and 2% for 50 bond lengths, and 1% high and 13% for 53 coordination numbers. Between like materials the Tauc gap did no better than predicting no change. There were too few cases to judge dielectric constant κ. No formation energy or thermal conductivity was compared.", "properties": {"density": {"bar": "met", "least_change_taken_as_resolved": "10%"}, "Young's modulus": {"bar": "missed, with an error in a change of 20%, against a bar of 13% and 44% for predicting no change", "least_change_taken_as_resolved": "22%"}, "refractive index": {"bar": "missed, with an error in a change of 11%, against a bar of 3.5% and 22% for predicting no change", "least_change_taken_as_resolved": "13%"}, "mean bond length": {"bar": "missed, with an error in a change of 2.7% among films, against a bar of 2% and 22% for predicting no change", "least_change_taken_as_resolved": "4%"}, "mean coordination number": {"bar": "missed, with an error in a change of 13% (15% among films), against a bar of 10% and 69% for predicting no change", "least_change_taken_as_resolved": "17%"}}, "failed": {"Tauc gap, between like materials": "an error in a change of 29%, against a bar of 9% and 24% for predicting no change"}}, "atoms_in_the_cell": {"Sb": 60, "Te": 40}, "density_g_per_cm3": 5.933, "youngs_modulus_gpa": 21.913, "mean_coordination": 2.86, "mean_bond_length_angstrom": 2.889, "formation_energy_ev_per_atom": 0.05, "refractive_index": 5.684, "tauc_gap_ev": 0.396, "bulk_modulus_gpa": 18.458, "shear_modulus_gpa": 8.414, "hse06_gap_between_levels_at_gamma_ev": 0.638, "failures": ["It gave no response to a field. Its gap in r²SCAN is under 0.25 eV, which is too narrow for a finite field."], "structure_from_the_learned_potential": {"cubic_cell_side_angstrom": 14.764, "positions_angstrom": {"Sb": [[9.153, 10.83, 1.96], [13.316, 12.725, 8.453], [10.471, 10.436, 6.316], [8.299, 14.612, 3.854], [10.421, 12.94, 8.16], [14.305, 3.673, 7.635], [7.842, 6.057, 6.756], [3.79, 10.852, 11.038], [8.073, 13.16, 12.015], [1.352, 9.169, 5.301], [5.744, 6.202, 12.781], [9.273, 0.145, 0.021], [1.255, 5.978, 13.995], [6.219, 3.053, 1.901], [2.095, 9.118, 12.664], [13.081, 13.817, 5.711], [3.58, 6.095, 5.656], [1.393, 0.045, 7.217], [12.628, 4.345, 4.832], [11.128, 12.311, 3.775], [5.164, 3.651, 11.505], [1.769, 11.082, 1.775], [6.254, 9.429, 10.796], [2.305, 13.016, 14.002], [13.07, 4.989, 11.555], [9.644, 8.45, 8.328], [13.254, 7.839, 11.177], [4.33, 11.287, 6.77], [0.038, 0.467, 3.47], [9.35, 4.109, 10.891], [10.016, 4.936, 3.795], [11.619, 14.068, 1.472], [4.548, 9.594, 0.276], [10.36, 7.947, 13.454], [5.845, 0.124, 7.027], [3.792, 5.189, 0.267], [12.599, 3.712, 0.886], [12.981, 7.124, 5.565], [1.234, 7.896, 10.198], [4.144, 6.881, 8.372], [11.744, 4.43, 8.996], [3.398, 2.447, 13.493], [10.722, 5.061, 13.239], [0.536, 11.759, 4.32], [7.7, 11.637, 9.616], [12.23, 7.176, 8.366], [6.218, 0.351, 10.975], [7.392, 7.477, 1.859], [3.218, 1.66, 8.955], [6.069, 4.725, 8.642], [12.299, 12.776, 11.572], [4.167, 9.041, 4.766], [14.748, 3.368, 13.751], [13.799, 0.38, 12.469], [4.171, 7.395, 2.159], [5.574, 0.993, 14.679], [1.458, 1.845, 1.285], [0.852, 2.972, 10.109], [13.755, 10.821, 14.692], [12.242, 1.657, 2.997]], "Te": [[10.176, 10.225, 10.459], [14.474, 13.832, 0.388], [9.099, 2.368, 1.814], [7.31, 12.718, 5.856], [10.738, 0.472, 6.456], [3.451, 14.442, 1.489], [5.864, 1.219, 4.049], [10.257, 14.587, 10.701], [7.3, 9.388, 14.438], [3.06, 13.494, 5.262], [7.502, 2.438, 12.663], [7.638, 5.256, 14.585], [7.928, 6.512, 10.602], [1.895, 10.444, 7.937], [13.509, 0.98, 9.525], [13.135, 7.911, 14.239], [14.426, 5.014, 2.784], [9.455, 3.785, 6.359], [0.749, 6.173, 7.143], [5.19, 12.243, 13.092], [7.408, 13.103, 1.552], [4.86, 13.143, 9.114], [0.276, 11.21, 11.96], [2.37, 0.234, 11.927], [4.227, 3.305, 6.859], [1.304, 8.278, 2.101], [7.719, 1.361, 8.776], [13.147, 10.139, 7.131], [2.331, 5.498, 11.324], [3.173, 3.614, 2.686], [11.437, 1.793, 13.337], [11.092, 11.618, 13.926], [6.282, 5.571, 4.445], [1.295, 2.203, 5.363], [6.043, 8.942, 7.972], [7.428, 9.759, 3.891], [10.332, 7.639, 1.541], [10.182, 7.659, 4.856], [4.504, 11.212, 2.685], [12.97, 10.339, 2.956]]}}, "structure_relaxed_by_dft": {"cubic_cell_side_angstrom": 15.144, "positions_angstrom": {"Sb": [[9.289, 11.147, 1.897], [13.288, 13.179, 8.253], [10.716, 10.661, 6.335], [8.595, 14.871, 4.053], [10.391, 13.112, 8.254], [14.772, 3.715, 7.567], [7.768, 6.243, 6.901], [3.972, 11.26, 11.549], [8.296, 13.285, 12.305], [1.313, 9.57, 5.584], [6.185, 6.143, 13.083], [9.596, 0.059, 15.131], [1.263, 6.16, 14.631], [6.637, 3.05, 2.005], [2.087, 9.576, 13.044], [12.923, 14.357, 5.567], [3.525, 6.333, 5.898], [1.522, 15.001, 7.484], [13.088, 4.631, 4.791], [11.354, 12.594, 3.685], [5.478, 3.587, 11.884], [1.881, 11.498, 1.993], [6.276, 9.602, 11.185], [2.432, 13.596, 14.447], [13.505, 5.06, 11.635], [9.847, 8.698, 8.32], [13.716, 7.942, 11.436], [4.366, 11.434, 7.131], [0.13, 0.512, 3.3], [9.611, 4.332, 10.943], [10.31, 4.99, 4.009], [11.989, 14.486, 1.474], [4.698, 9.8, 0.536], [10.758, 8.073, 13.709], [6.049, 15.021, 7.229], [3.826, 5.363, 0.505], [12.837, 3.813, 0.719], [13.242, 7.381, 5.705], [1.407, 8.074, 10.691], [4.171, 6.743, 8.694], [11.578, 4.545, 8.781], [3.67, 2.712, 13.987], [11.115, 5.182, 13.283], [0.693, 12.22, 4.537], [7.803, 11.708, 9.931], [12.393, 7.32, 8.476], [6.466, 0.155, 11.347], [7.92, 7.519, 1.912], [3.342, 1.461, 9.139], [6.204, 4.668, 8.825], [12.731, 13.239, 11.774], [4.124, 9.125, 5.12], [14.994, 3.723, 13.909], [14.157, 0.477, 12.826], [4.114, 7.672, 2.511], [5.768, 1.103, 15.124], [1.612, 2.087, 1.351], [1.05, 3.058, 9.987], [14.154, 11.273, 15.04], [12.72, 1.732, 2.966]], "Te": [[10.408, 10.537, 10.429], [14.906, 14.244, 0.422], [9.38, 2.177, 1.874], [7.448, 12.93, 5.951], [10.677, 0.488, 6.604], [3.515, 15.104, 1.583], [6.359, 1.392, 4.398], [10.486, 14.729, 10.913], [7.4, 9.407, 14.957], [3.127, 13.739, 5.464], [7.756, 2.252, 12.974], [7.993, 5.148, 14.966], [8.098, 6.729, 10.924], [1.857, 10.77, 8.203], [14.093, 1.185, 9.965], [13.508, 8.273, 14.339], [14.5, 5.483, 2.543], [9.488, 3.993, 6.605], [0.62, 6.314, 7.352], [5.44, 12.447, 13.645], [7.638, 13.453, 1.616], [4.845, 13.41, 9.333], [0.477, 11.804, 12.379], [2.629, 0.402, 12.393], [4.268, 3.296, 7.165], [1.428, 8.624, 2.268], [7.84, 1.163, 9.064], [13.394, 10.539, 7.256], [2.542, 5.881, 12.082], [3.268, 3.838, 2.847], [11.762, 1.801, 13.67], [11.561, 12.068, 14.147], [6.17, 5.716, 4.658], [1.188, 2.052, 5.687], [5.883, 8.996, 8.413], [7.696, 9.914, 3.801], [10.727, 7.724, 1.426], [10.438, 7.719, 4.816], [4.608, 11.589, 2.748], [13.345, 10.764, 2.868]]}}, "run_times": ["melt and quench on a learned NEP in LAMMPS, and an anneal on PET-MAD-S 1.6, 6 runs (100 atoms): 1,214 to 1,377 s each on 4 vCPUs (AMD EPYC).", "r²SCAN+rVV10 relaxation in VASP, 6 runs (100 atoms): 715 to 1,562 s each on 16 vCPUs (AMD EPYC, Intel Xeon).", "r²SCAN response to a field in VASP, with no result, 3 runs: 63 to 84 s each on 16 vCPUs (AMD EPYC, Intel Xeon).", "r²SCAN+rVV10 elastic constants in VASP, 6 runs (100 atoms): 934 to 1,806 s each on 16 vCPUs (AMD EPYC, Intel Xeon).", "HSE06 levels in VASP, 4 runs (100 atoms): 177 to 224 s each on 16 vCPUs (AMD EPYC, Intel Xeon).", "r²SCAN optical spectrum in VASP, 4 runs (100 atoms): 425 to 748 s each on 16 vCPUs (AMD EPYC, Intel Xeon).", "r²SCAN response to a field in VASP (100 atoms): 3,913 s on 16 vCPUs (Intel Xeon)."]}